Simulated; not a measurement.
{"formula": "Ca2YSe3", "space_group": "Immm", "property": "orbital make-up of the electronic states", "method": {"name": "r²SCAN+rVV10, with Löwdin's projections of the states", "program": "our DFT code", "known_error": "In our tests on 61 crystals, our DFT code and VASP agreed within 0.05 eV on a centre and 1 point on a share nine times in ten, but another choice of orbitals often changes a share by 10 to 60% of itself, and typically moves a centre by 0.1 eV, or by 0.3 for an early metal's d and 0.7 for a metal's p."}, "notes": ["Our DFT code projects the states on free atoms' orbitals, made orthogonal by Löwdin's method, and our own script averages over energy, so counts and shares are approximate.", "A shell's centre is the mean energy of the middle 80% of its filled states, over all its element's atoms, and its marks are the means around their 10% and 90% points. Its count includes its share of the bonds, so a formally empty shell has one too.", "Energies are from the Fermi level, and states are counted down to −17 eV. A shell may have gaps between its marks, so its centre is a mean and needn't be a level. Weight in a distant band can pull a mark far out, and the centre too.", "Densities of states are of both spins, and are converged to about 5%, except beside narrow peaks and in dips. Those at the Fermi level are averaged over about 0.1 eV, so beside a steep edge they take in its tail.", "The rest of the states lies in shells that aren't named, such as most elements' outer s, or in no orbital, as between the atoms. Most metals' empty p shells aren't projected on, so their neighbours' counts and shares take in part of that weight.", "The empty d shell of Ca is projected on for the shares, and not for the counts.", "The d shells of Ca and Y are wide enough to take in part of the neighbours' states, so their weight in the filled states and at the Fermi level can be too high.", "These states are calculated without spin–orbit coupling, which would split Se 4p."], "caution": "The crystal's structure or ground state is in some doubt; see the notes after the results.", "values": {"filled_shells": {"Y 4d": {"electrons_per_atom": 2.1, "centre_eV": null, "lower_mark_eV": null, "upper_mark_eV": -0.2}, "Se 4p": {"electrons_per_atom": 5.1, "centre_eV": -4.7, "lower_mark_eV": -5.9, "upper_mark_eV": -3.8}}, "states_at_the_fermi_level_per_eV_per_atom": 0.3, "mean_states_per_eV_per_atom_in_ranges_from_the_fermi_level": {"−1.5 to 0 eV": 0.11, "−0.3 to 0 eV": 0.26, "0 to 0.3 eV": 0.34, "0 to 1.5 eV": 0.48}, "shares_at_the_fermi_level_percent": {"Y 4d": 54, "Ca 3d": 32, "Se 4p": 8, "the rest": 6}, "states_at_the_fermi_level_per_eV_per_atom_of_its_element": {"Ca 3d": 0.28, "Y 4d": 0.97, "Se 4p": 0.045}}, "structure": {"cell": {"a": 4.108, "b": 5.821, "c": 12.414}, "sites": [["Ca", "4i", 0, 0, 0.3321], ["Y", "2a", 0, 0, 0], ["Se", "2d", 0.5, 0, 0.5], ["Se", "4j", 0.5, 0, 0.1639]], "relaxed_in": "r²SCAN+rVV10", "starting_structure": "a calculated one from the Alexandria database"}, "ground_state": {"method": "r²SCAN+rVV10", "program": "our DFT code", "energy_above_hull_meV_per_atom": 20, "magnetic_order": "none"}, "notes_on_the_results": {"notes": ["Part of Y 4d lies far down, among the s bands, which pull its lower mark down to −11.4 eV, and can pull its centre too, which comes out at −4.15 eV, so neither is given as a value.", "Within 1.5 eV of the Fermi level the density of states, per eV and atom and averaged over about 0.1 eV, is highest (0.70) at the upper end of that range. Unaveraged, it is under 0.002, as in a gap or a very light band, from about −3.03 to −1.08 eV.", "The remaining notes are on the crystal's structure and ground state.", "Another structure of this formula, one from OQMD in space group P-3m1, lies 10 meV per atom below the crystal."]}, "run_times": {"this_property": ["Our DFT code, r²SCAN+rVV10 single point with density of states, 2 runs (6 atoms, 9×9×9 k-mesh, 17×17×17 k-mesh for the density of states): 24 to 28 s each on 16 vCPUs (AMD EPYC).", "Of these, the runs added for the analysis of the shells (methods run: r²SCAN+rVV10) used 7.5 vCPU-minutes.", "Of these, the runs added for the analysis of the Fermi level (methods run: r²SCAN+rVV10) used 6.4 vCPU-minutes.", "A calculation may also rest on runs that weren't added for it."]}}